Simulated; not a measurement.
{"formula": "BiNb3O9", "space_group": "P2_1/m", "property": "dielectric response", "method": {"name": "r²SCAN perturbation theory, at 0 K", "program": "dft", "known_error": "In our tests of r²SCAN on salts of Pb or Bi, without spin–orbit coupling, no electronic permittivity under 10 was compared with a measurement."}, "notes": ["The indices and the reflectance, at normal incidence, hold well below the gap and above the vibrations, and the polarisability is by Clausius and Mossotti's relation. A single permittivity is a mean over directions, and the single index and the reflectance follow from the mean electronic permittivity. The principal indices are listed lowest first, and the birefringence is their spread.", "Tensors have x along a and y in the plane of a and b, and a Born tensor is that of the atom at its site's listed position, with a row for each direction of the field. An element's sites are numbered in the structure's order.", "The listed frequencies are harmonic, at Γ and transverse, with each degenerate set given once, and a negative one is imaginary. Stability away from Γ wasn't calculated."], "values": {"static_permittivity": null, "electronic_permittivity": 6.3, "ionic_permittivity": null, "refractive_index": 2.51, "principal_refractive_indices": [2.416, 2.53, 2.584], "birefringence": 0.168, "reflectance_below_the_gap": 0.185, "electronic_polarisability_Å3_per_formula_unit": 25.5, "static_permittivity_tensor": null, "electronic_permittivity_tensor": [[6.4, 0, 0.01], [0, 6.68, 0], [0.01, 0, 5.84]], "born_charges_e": [{"site": "Bi", "mean": 5.33, "tensor": [[6.41, 0, 0.69], [0, 5.53, 0], [0.25, 0, 4.05]]}, {"site": "Nb1", "mean": 9.22, "tensor": [[7.99, -1.71, -1.24], [1.65, 10.39, 0.13], [1.52, 0.06, 9.29]]}, {"site": "Nb2", "mean": 7.39, "tensor": [[7.6, -0.11, 0.29], [-1.14, 7.81, -0.51], [-0.58, -0.22, 6.75]]}, {"site": "O1", "mean": -3.64, "tensor": [[-1.4, 0, 0.22], [0, -8.04, 0], [-0.15, 0, -1.5]]}, {"site": "O2", "mean": -3.32, "tensor": [[-2.32, 0, -0.88], [0, -5.73, 0], [-0.97, 0, -1.92]]}, {"site": "O3", "mean": -3.25, "tensor": [[-2.5, 0, 0.5], [0, -5.9, 0], [0.82, 0, -1.34]]}, {"site": "O4", "mean": -3.42, "tensor": [[-4.33, 0.41, 1.92], [0.6, -1.94, 0.57], [1.7, 0.6, -4.0]]}, {"site": "O5", "mean": -3.13, "tensor": [[-3.54, 0.47, 0.66], [0.32, -2.72, -0.49], [1.08, -0.42, -3.13]]}, {"site": "O6", "mean": -3.01, "tensor": [[-3.83, -0.12, -2.51], [0.06, -1.28, 0.16], [-2.94, 0.06, -3.91]]}], "infrared_active_frequencies_cm-1": [-220, -46, 25, 72, 74, 82, 105, 148, 154, 171, 176, 182, 209, 218, 219, 234, 259, 261, 295, 312, 318, 326, 333, 341, 358, 369, 392, 393, 437, 447, 449, 468, 522, 537, 542, 595, 633, 784, 836], "permittivity_that_each_adds": null, "other_optical_frequencies_cm-1": [56, 66, 70, 96, 157, 177, 182, 203, 209, 218, 260, 260, 271, 271, 298, 316, 323, 340, 352, 364, 379, 398, 400, 411, 422, 433, 457, 484, 533, 548, 593, 620, 637, 822, 910, 925], "highest_polar_longitudinal_frequency_cm-1": 921}, "structure": {"cell": {"a": 5.379, "b": 7.533, "c": 8.259, "beta": 92.17}, "sites": [["Bi", "2e", 0.0384, 0.25, 0.4396], ["Nb", "2a", 0, 0, 0], ["Nb", "4f", 0.4756, 0.0073, 0.701], ["O", "2e", 0.0887, 0.25, 0.9833], ["O", "2e", 0.3471, 0.25, 0.6593], ["O", "2e", 0.4348, 0.25, 0.3108], ["O", "4f", 0.1556, 0.5569, 0.7885], ["O", "4f", 0.2651, 0.5386, 0.4662], ["O", "4f", 0.3201, 0.552, 0.1214]], "relaxed_in": "r²SCAN", "starting_structure": "a calculated one from the Alexandria database"}, "ground_state": {"method": "r²SCAN", "program": "dft", "energy_above_hull_meV_per_atom": 13, "magnetic_order": "none"}, "notes_on_the_results": {"notes": ["The static permittivity is too unsure to count as a result. A vibration at Γ is imaginary, at 220i cm⁻¹, so in r²SCAN the crystal would distort, unless zero-point motion or heat holds it. The ions' response holds only at a minimum. Moving the atoms along the vibration at 220i cm⁻¹ would lower the space group to P2_1. From the electrons and the real vibrations alone, the static permittivity would be 68.5 along b, and from 90.1 to 1358 in the plane of a and c, with a mean of 505.", "The lowest optical vibration's kinetic energy is 57% Nb and 43% O, and the highest one's 98% O.", "By site, the lowest vibration's kinetic energy is 56% Nb1 and 22% O1.", "The structure's symmetry forbids piezoelectricity.", "The remaining notes are on the crystal's structure and ground state.", "Without spin–orbit coupling, a wide gap in r²SCAN of an oxide of Bi is typically within about 10% of the measured edge of absorption."]}, "run_times": {"this_property": ["r²SCAN DFPT Γ-point phonons, permittivity and Born charges with their ground state (26 atoms, 48 k-points, further k-points of its own for the field's response): 95 s on 16 vCPUs (AMD EPYC)."]}}